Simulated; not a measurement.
{"formula": "Sr2YBiCu2O7", "space_group": "Ima2", "property": "Bader charges", "method": {"name": "r²SCAN+U (U = 3 eV on Cu), with Bader's analysis of the density", "program": "our DFT code", "known_error": "In our tests on over 100 crystals, our DFT code's and VASP's mean charges of an element differed by 0.01 e in the median, and by about 0.3 e at most, in perchlorates, where our DFT code's match a calculation with all the electrons."}, "notes": ["Sites are numbered by element in the order of the structure's list, and are given only where an element's atoms differ by 0.05 e or more.", "A Bader charge is not an oxidation state: in a salt it's usually smaller, and in an alloy it also counts how the atoms share the space.", "Our own script averages the atoms' charges, and gives any maximum of the density on a bond between two like atoms of a non-metal or metalloid to those atoms.", "The values leave out spin–orbit coupling.", "The remaining notes are on the crystal's structure and ground state.", "In our tests on ten oxides and oxychlorides of divalent Cu, the gap in r²SCAN with a U missed measured ones by 0.4 eV on average, and was from 1.0 too narrow to 0.4 too wide.", "r²SCAN+U can choose the wrong magnetic order, or give one to a crystal that really has none.", "Where Cu is beyond divalent, the gap and the moments can be false: r²SCAN with a U gave both to LaCuO₃, whose films are paramagnetic metals (Wang et al., arXiv:2504.07369, 2025)."], "values": {"mean_charges_e": {"Sr": 1.61, "Y": 2.23, "Bi": 1.73, "Cu": 1.1, "O": -1.34}, "charges_of_unlike_sites_e": {"O1": -1.28, "O2": -1.32, "O3": -1.33, "O4": -1.41}, "mean_basin_volumes_Å3": {"Sr": 16.9, "Y": 11.8, "Bi": 21.6, "Cu": 9.4, "O": 13.5}}, "structure": {"cell": {"a": 24.895, "b": 5.394, "c": 5.364}, "sites": [["Sr", "8c", 0.1385, 0.0069, 0], ["Y", "4a", 0, 0, 0.0052], ["Bi", "4b", 0.25, 0.0099, 0.5228], ["Cu", "8c", 0.0674, 0.5004, 0.0047], ["O", "4b", 0.25, 0.102, 0.9205], ["O", "8c", 0.0585, 0.7505, 0.2544], ["O", "8c", 0.0579, 0.2505, 0.2555], ["O", "8c", 0.1595, 0.4897, 1.0111]], "relaxed_in": "r²SCAN+U (U = 3 eV on Cu)", "starting_structure": "a calculated one from the Materials Project"}, "ground_state": {"method": "r²SCAN+U", "program": "our DFT code", "energy_above_hull_meV_per_atom": 29, "magnetic_order": "antiferromagnetic"}, "run_times": {"this_property": ["Our DFT code, r²SCAN+U single point with Bader charges (26 atoms, 100 k-points, spin-polarised): 99 s on 16 vCPUs (Intel Xeon)."]}}